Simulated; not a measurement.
{"formula": "MgBeS2", "space_group": "I-42d", "property": "Bader charges", "method": {"name": "r²SCAN, with Bader's analysis of the density", "program": "our DFT code", "known_error": "In our tests on over 100 crystals, our DFT code's and VASP's mean charges of an element differed by 0.01 e in the median, and by about 0.3 e at most, in perchlorates, where our DFT code's match a calculation with all the electrons."}, "notes": ["A Bader charge is not an oxidation state: in a salt it's usually smaller, and in an alloy it also counts how the atoms share the space.", "Our own script averages the atoms' charges, and gives any maximum of the density on a bond between two like atoms of a non-metal or metalloid to those atoms.", "The remaining notes are on the crystal's structure and ground state.", "The gap in r²SCAN is typically 20 to 30% too narrow, by our tests."], "structure": {"cell": {"a": 5.361, "c": 10.104}, "sites": [["Mg", "4a", 0, 0, 0], ["Be", "4b", 0, 0, 0.5], ["S", "8d", 0.2986, 0.25, 0.125]], "relaxed_in": "r²SCAN", "starting_structure": "a calculated one from the Alexandria database"}, "values": {"mean_charges_e": {"Mg": 1.67, "Be": 1.68, "S": -1.68}, "mean_basin_volumes_Å3": {"Mg": 6.3, "Be": 2.1, "S": 32.1}}, "ground_state": {"method": "r²SCAN", "program": "our DFT code", "energy_above_hull_meV_per_atom": 63, "magnetic_order": "none"}, "run_times": {"this_property": ["Our DFT code, r²SCAN single point with Bader charges (8 atoms, 245 k-points): 5 s on 4 vCPUs (AMD EPYC)."]}}